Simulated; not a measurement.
{"formula": "Mg3Pt2In", "space_group": "Fd-3m", "property": "relaxed structure and formation energy", "method": {"name": "r²SCAN", "program": "our DFT code", "known_error": "On alloys and other crystals with few anions or none in our tests, it missed measured formation enthalpies by 0.05 eV per atom and volumes by 1.5% on average. Its competing phases and elements may have used any of our builds. Put on one zero, their energies agreed within 0.13 meV per atom in nine of ten, but about one magnetic run in fifty ended in another state."}, "notes": ["A learned potential took the relaxation's first steps, and DFT finished it. No distortion of lower symmetry was looked for, except any that an order of spins or orbitals brings, so the crystal may be unstable against one.", "The values with spin–orbit coupling rest on a further run, with no atom moved. All the others leave it out. In our tests on six compounds, our DFT code and VASP differed by 0.01 eV per atom on average in the coupling's effect on the formation energy.", "The hull is built from a list of measured and predicted phases of these elements, in the same method. Most of those were relaxed by a learned potential and then loosely by DFT, which in a few left the potential's cell as it was.", "In our tests the cohesive energies of 22 transition metals missed by 0.4 eV per atom on average, and a compound carries its elements' errors in proportion.", "The states at the Fermi level are averaged over about 0.1 eV.", "The formation energy is relative to hcp Mg, fcc Pt and tetragonal In.", "Our list of phases has no other structure of this formula, so none was compared."], "structure": {"origin_choice": 2, "cell": {"a": 12.197}, "sites": [["Mg", "48f", 0.426, 0.125, 0.125], ["Pt", "32e", 0.2255, 0.2255, 0.2255], ["In", "16c", 0, 0, 0]], "relaxed_in": "r²SCAN", "before_relaxation": {"source": "a guess, made by putting other elements into another crystal's structure, and relaxing or resizing it with learned potentials", "space_group": "Fd-3m", "origin_choice": 2, "cell": {"a": 12.198}, "sites": [["Mg", "48f", 0.4249, 0.125, 0.125], ["Pt", "32e", 0.2249, 0.2249, 0.2249], ["In", "16c", 0, 0, 0]]}}, "values": {"formation_energy_eV_per_atom": -0.695, "energy_above_hull_meV_per_atom": 37, "cohesive_energy_eV_per_atom": 3.84, "band_gap_eV": 0.0, "states_at_fermi_level_per_eV_per_atom": 0.4, "unenhanced_sommerfeld_coefficient_mJ_per_K2_per_mol_of_atoms": 0.95, "density_g_per_cm3": 8.46, "volume_Å3_per_atom": 18.9, "magnetic_order": "none", "formation_energy_with_spin_orbit_eV_per_atom": -0.668, "band_gap_with_spin_orbit_eV": 0.0, "states_at_fermi_level_with_spin_orbit_per_eV_per_atom": 0.37, "dimensions_of_bonding": 3, "is_polar": false, "nearest_neighbours_Å": {"Mg–Pt": 2.65, "Pt–In": 2.78}, "neighbours": {"Mg": "4 Pt (2 at 2.65 and 2 at 3.00 Å, the nearest two 154° apart), 2 In at 3.04 Å and 8 Mg (4 at 3.17 and 4 at 3.43 Å)", "Pt": "6 Mg (3 at 2.65 and 3 at 3.00 Å) and 3 In at 2.78 Å", "In": "6 Pt at 2.78 Å and 6 Mg at 3.04 Å [distorted icosahedron]"}, "shortest_distances_of_other_pairs_Å": {"Pt–Pt": 3.47}, "lowest_mixture_of_other_formulas": [{"formula": "Mg7Pt4In5", "space_group": "P-6m2", "share_of_atoms": 0.533, "formation_energy_eV_per_atom": -0.631, "structure_is_from": "our own calculations"}, {"formula": "Mg3Pt2", "space_group": "C2/c", "share_of_atoms": 0.333, "formation_energy_eV_per_atom": -0.82, "structure_is_from": "our own calculations"}, {"formula": "MgPt", "space_group": "P4/mmm", "share_of_atoms": 0.133, "formation_energy_eV_per_atom": -0.912, "structure_is_by_analogy": true}], "energy_above_that_mixture_meV_per_atom": 37}, "notes_on_the_results": {"notes": ["The relaxed crystal is itself among the listed phases, one built by analogy with a form of Mg₃Pt₂Al.", "No lower state came from starting with parallel or opposed spins."]}, "run_times": {"relaxation_and_ground_state": ["The learned potential PET-MAD, first guess at the structure, which DFT may not use (24 atoms): 7 s on 4 vCPUs (Intel Xeon).", "Our DFT code, r²SCAN single point, 7 runs (24 atoms): from 19 s (4×4×4 k-mesh, light settings) to 50 s (4×4×4 k-mesh, spin-polarised, light settings) on 4 vCPUs (Intel Xeon), summing to 4.5 min.", "Our DFT code, r²SCAN single point, 4 runs (spin-polarised, light settings): from 13 s (24 atoms, 4×4×4 k-mesh) to 42 s (48 atoms, 32 k-points) on 16 vCPUs, summing to 93 s.", "Our DFT code, r²SCAN relaxation (24 atoms, 5×5×5 k-mesh, 4 steps): 16 s on 16 vCPUs (Intel Xeon).", "Our DFT code, r²SCAN single point with band energies (24 atoms, 5×5×5 k-mesh, bands at 29 k-points): 7 s on 16 vCPUs (AMD EPYC).", "Our DFT code, r²SCAN single point with density of states (24 atoms, 4×4×4 k-mesh, 8×8×8 k-mesh for the density of states): 6 s on 16 vCPUs (AMD EPYC).", "Our DFT code, r²SCAN+SOC single point with density of states (24 atoms, 4×4×4 k-mesh, 8×8×8 k-mesh for the density of states): 40 s on 16 vCPUs (Intel Xeon).", "Together these used 61 vCPU-minutes."]}}